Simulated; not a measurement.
{"material": "PtGe on GaSb(110)", "family": "semiconductors under one contact", "design": {"semiconductor": "GaSb", "face": "(110)", "contact": "PtGe"}, "name": "PtGe on GaSb(110)", "semiconductor": "GaSb", "semiconductor_face": "(110)", "contact": "PtGe", "contact_structure": "MnP type", "contact_space_group": "Pnma", "spin": "none, so any magnetic order is left out", "terminating_element": null, "segregated_element": null, "method": "Periodic cells of alternating semiconductor and contact, each with two interfaces and its own orientation of the contact, which takes the strain. The learned potential PET-MAD chose each cell's endings and arrangement. Our DFT code then relaxed all but the semiconductor's middle in r²SCAN (PAW, 480 eV). A barrier joins r²SCAN's Fermi level to the bulk's HSE06 band edges through the electrostatic potential in that middle, with spin–orbit coupling in the valence edge. It and the interface energy are means of the cell's two interfaces. The interface energy is against the bulk semiconductor and the strained contact, whose strain energy is the learned potential's, at the chemical potentials given, which are in the middle of any range that is left free, and against the pure element for any added atoms. That with no reservoir has each cell at the potentials that favour it least, of those that the two crystals allow. A relaxation has settled once its forces are under 0.12 eV/Å and the next step promises under 0.03 eV, or once they are under 0.35 eV/Å and two steps have gained under 0.03 eV.", "check_against_measurements": {"summary": "The calculated electron barriers were compared with 84 published values, for cleanly laid metals and a few silicides on 16 semiconductors, and their difference between two semiconductors under one contact was 0.42 eV off (root mean square), or 0.38 eV without two partly finished cases. Diamond, SiC, GaN and ZnO were then set aside, as their barriers had been 0.6 to 1.2 eV off in separate checks of changing the contact, and on the other eleven it was 0.30 eV off, against 0.58 eV for predicting none, with barriers that were 0.16 eV too low on average, and nearly 0.4 eV on ZnS, ZnTe and CdTe. The difference between two contacts on one III–V crystal was worse than predicting none, and so was that between two nitrides or other such compounds on Si or Ge. On Ge, counting a later comparison, six of the seven contacts that were calculated under 0.35 eV measure 0.49 to 0.60. The ordered alloys, InAs, GaSb, AlSb, AlP, BP, BAs, BeTe, CdSe, the polar faces of CdS, compound contacts on any of these but Si and Ge, hole barriers, interface energies and the effect of changing the face are unchecked.", "properties": {"electron barrier": {"bar": "missed, with an error in a change of 0.42 eV, against a bar of 0.40 and 1.50 for predicting no change, once two partly finished cases are counted", "least_change_taken_as_resolved": "0.45 eV"}}, "failed": {"a barrier's change between two contacts on one III–V crystal": "an error in a change of 0.22 eV, against a bar of 0.40 and 0.17 for predicting no change", "a barrier's change between two nitrides or other such compounds on Si or Ge": "an error in a change of 0.36 eV, against a bar of 0.40 and 0.26 for predicting no change"}}, "notes": ["every interface is clean and at 0 K; the search lets the outer 3 to 4 Å of each crystal mix, which for a reactive metal can take up most or all of the contact, as that may be only 11 Å thick", "the search is short and can miss the lowest arrangement, and the barriers have no image lowering or band bending", "the k-mesh is shifted to leave out the zone's centre, so states at a band's very edge aren't sampled; a negative barrier means that the Fermi level lies in the band, and its size is rough", "VASP supplied the band edges' small steps from the k-mesh to the true extrema, and the spin–orbit shift"], "caution": "Some of these results are doubtful; see the notes after them.", "electron_barrier_eV": 0.43, "hole_barrier_eV": 0.11, "hse06_band_gap_eV": 0.54, "interface_energy_J_per_m2": 0.48, "interface_energy_with_no_reservoir_J_per_m2": 0.86, "values_are": "means over the cells", "cells_without_a_result": 0, "barrier_standard_error_eV": 0.07, "barrier_standard_error_is": "from the 0.14 eV by which such a contact's cells usually scatter", "chemical_potentials_against_the_elements_eV": {"Ga": -0.23, "Sb": -0.23, "Pt": -0.47, "Ge": -0.47}, "cells": [{"contact_face": "(100)", "contact_strains_percent": [0.1, -6.6], "area_angstrom2": 106.4, "formula": "Ga48Ge40Pt51Sb48", "electron_barrier_eV": 0.32, "hole_barrier_eV": 0.22, "interface_energy_J_per_m2": 0.35, "rough_electron_barriers_at_the_semiconductors_upper_and_lower_faces_from_the_field_in_its_middle_eV": [0.17, 0.46], "k_mesh": [4, 2, 1], "largest_force_eV_per_angstrom": 0.092, "relaxation_settled": true, "thickest_mixed_layer_angstrom": 2.5, "contact_atoms": 91, "contact_atoms_over_3.6_angstrom_from_the_semiconductors": 55, "structure_from_the_learned_potential": {"lattice_angstrom": [[0.0, 6.132, 0.0], [-17.344, 0.0, 0.0], [-5.077, -2.191, 39.526]], "species": ["Pt", "Pt", "Pt", "Pt", "Pt", "Pt", "Pt", "Pt", "Pt", "Pt", "Ge", "Ge", "Ge", "Ge", "Ge", "Ge", "Ge", "Ge", "Ge", "Ge", "Pt", "Pt", "Pt", "Pt", "Pt", "Pt", "Pt", "Pt", "Sb", "Pt", "Ga", "Sb", "Sb", "Sb", "Ga", "Ga", "Ga", "Pt", "Ga", "Pt", "Ga", "Sb", "Sb", "Ga", "Ga", "Sb", "Sb", "Sb", "Sb", "Ga", "Ga", "Sb", "Sb", "Ga", "Ga", "Sb", "Sb", "Sb", "Sb", "Ga", "Ga", "Ga", "Ga", "Sb", "Sb", "Sb", "Sb", "Ga", "Ga", "Ga", "Ga", "Sb", "Sb", "Sb", "Sb", "Ga", "Ga", "Ga", "Ga", "Sb", "Sb", "Sb", "Sb", "Ga", "Ga", "Ga", "Ga", "Sb", "Sb", "Sb", "Sb", "Ga", "Ga", "Ga", "Ga", "Sb", "Sb", "Sb", "Sb", "Ga", "Ga", "Ga", "Ga", "Ga", "Ga", "Sb", "Ga", "Sb", "Sb", "Ga", "Sb", "Sb", "Ga", "Sb", "Ga", "Ga", "Sb", "Ga", "Sb", "Sb", "Ga", "Ga", "Ga", "Sb", "Sb", "Sb", "Ga", "Pt", "Pt", "Pt", "Pt", "Pt", "Pt", "Pt", "Pt", "Pt", "Pt", "Ge", "Ge", "Ge", "Ge", "Ge", "Ge", "Ge", "Ge", "Ge", "Ge", "Pt", "Pt", "Pt", "Pt", "Pt", "Pt", "Pt", "Pt", "Pt", "Pt", "Ge", "Ge", "Ge", "Ge", "Ge", "Ge", "Ge", "Ge", "Ge", "Ge", "Pt", "Pt", "Pt", "Pt", "Pt", "Pt", "Pt", "Pt", "Pt", "Pt", "Ge", "Ge", "Ge", "Ge", "Ge", "Ge", "Ge", "Ge", "Ge", "Ge"], "cartesian_positions_angstrom": [[-13.105, 0.486, -16.777], [-1.078, 2.854, -16.666], [-16.61, 0.441, -16.655], [-11.377, 2.839, -16.751], [-9.698, 0.478, -16.702], [-4.504, 2.844, -16.574], [-6.29, 0.44, -16.531], [-14.88, 2.773, -16.596], [-2.774, 0.454, -16.53], [-7.989, 2.817, -16.499], [-13.127, 4.216, -15.737], [-9.726, 4.278, -15.62], [-16.559, 4.192, -15.544], [-6.305, 4.197, -15.42], [-2.773, 4.237, -15.383], [-0.92, 1.212, -14.791], [-4.496, 1.161, -14.726], [-8.167, 1.145, -14.62], [-11.473, 1.439, -14.698], [-14.635, 1.298, -14.592], [-12.941, 5.704, -13.888], [-16.465, 5.943, -13.793], [-0.832, 3.516, -13.722], [-10.023, 5.788, -13.703], [-6.258, 5.884, -13.601], [-4.638, 3.455, -13.62], [-2.651, 5.947, -13.537], [-14.044, 2.907, -12.707], [-11.42, 3.531, -12.775], [-8.967, 2.329, -12.628], [-8.117, 4.694, -12.456], [-2.666, 2.233, -12.257], [-16.477, 2.075, -12.164], [-6.402, 2.017, -12.108], [-14.699, 5.259, -12.069], [-0.748, 5.369, -11.953], [-4.488, 5.336, -11.931], [-12.869, 0.727, -11.299], [-10.311, 0.574, -11.293], [-10.959, 2.793, -10.202], [-13.987, 2.565, -10.104], [-8.933, 4.512, -9.78], [-17.213, 4.395, -9.713], [-2.192, 3.096, -9.665], [-6.599, 3.096, -9.623], [-12.71, 4.857, -9.634], [-4.401, 4.566, -9.474], [-15.136, 1.613, -7.727], [-10.851, 1.684, -7.73], [-17.295, 6.101, -7.671], [-8.826, 6.106, -7.588], [-2.145, 1.498, -7.574], [-6.616, 1.476, -7.553], [-4.37, 0.114, -7.473], [-12.969, 0.133, -7.418], [-13.008, 4.599, -5.42], [-8.672, 4.599, -5.42], [-4.336, 4.599, -5.42], [0.0, 4.599, -5.42], [-10.84, 3.066, -5.42], [-6.504, 3.066, -5.42], [-2.168, 3.066, -5.42], [-15.176, 3.066, -5.42], [-10.84, 1.533, -3.252], [-6.504, 1.533, -3.252], [-2.168, 1.533, -3.252], [-15.176, 1.533, -3.252], [-8.672, 0.0, -3.252], [-4.336, 0.0, -3.252], [0.0, 0.0, -3.252], [-13.008, 0.0, -3.252], [-8.672, 4.599, -1.084], [-4.336, 4.599, -1.084], [0.0, 4.599, -1.084], [-13.008, 4.599, -1.084], [-6.504, 3.066, -1.084], [-2.168, 3.066, -1.084], [-15.176, 3.066, -1.084], [-10.84, 3.066, -1.084], [-6.504, 1.533, 1.084], [-2.168, 1.533, 1.084], [-15.176, 1.533, 1.084], [-10.84, 1.533, 1.084], [-4.336, 0.0, 1.084], [0.0, 0.0, 1.084], [-13.008, 0.0, 1.084], [-8.672, 0.0, 1.084], [-4.336, 4.599, 3.252], [0.0, 4.599, 3.252], [-13.008, 4.599, 3.252], [-8.672, 4.599, 3.252], [-2.168, 3.066, 3.252], [-15.176, 3.066, 3.252], [-10.84, 3.066, 3.252], [-6.504, 3.066, 3.252], [-2.168, 1.533, 5.42], [-15.176, 1.533, 5.42], [-10.84, 1.533, 5.42], [-6.504, 1.533, 5.42], [0.0, 0.0, 5.42], [-13.008, 0.0, 5.42], [-8.672, 0.0, 5.42], [-4.336, 0.0, 5.42], [-10.823, 3.092, 7.541], [-2.163, 3.121, 7.551], [-13.017, 4.521, 7.546], [-15.216, 3.086, 7.554], [-8.648, 4.59, 7.601], [-4.347, 4.625, 7.619], [-6.502, 3.051, 7.623], [-0.022, 4.64, 7.644], [-10.875, 1.402, 9.592], [-4.363, 0.222, 9.632], [-15.134, 1.375, 9.605], [-8.628, 6.14, 9.742], [-12.988, 5.945, 9.731], [-2.154, 1.703, 9.78], [-0.036, 6.119, 9.886], [-6.548, 1.664, 9.901], [-3.779, 5.532, 12.127], [-2.624, 2.957, 12.125], [-11.022, 1.973, 12.116], [-14.918, 1.928, 12.12], [-8.909, 5.287, 12.319], [-12.902, 5.054, 12.365], [-16.85, 5.08, 12.4], [-6.363, 1.974, 12.684], [-6.252, 5.68, 13.148], [-10.946, 3.807, 13.729], [-12.965, 1.296, 13.66], [-4.625, 3.461, 13.823], [-14.835, 3.766, 13.726], [-9.382, 1.292, 13.912], [-16.606, 1.24, 13.866], [-1.073, 3.592, 13.944], [-2.879, 1.231, 13.978], [-7.754, 3.558, 14.061], [-1.075, 5.955, 14.821], [-11.173, 6.066, 14.838], [-14.778, 6.074, 14.833], [-4.626, 5.962, 15.03], [-7.713, 6.004, 15.134], [-12.968, 3.023, 15.438], [-6.112, 2.831, 15.745], [-16.525, 2.999, 15.627], [-2.754, 2.965, 15.729], [-9.507, 2.979, 15.776], [-12.995, 0.671, 16.621], [-11.335, 4.394, 16.713], [-14.705, 4.386, 16.679], [-6.123, 0.616, 16.95], [-4.438, 4.345, 16.914], [-0.924, 4.378, 16.805], [-16.527, 0.623, 16.759], [-9.592, 0.632, 16.903], [-2.694, 0.608, 16.893], [-7.82, 4.355, 17.021], [-0.909, 2.009, 17.884], [-4.383, 2.033, 18.065], [-7.878, 2.031, 18.106], [-11.356, 2.08, 17.919], [-14.72, 2.034, 17.799], [-2.633, 5.079, 18.739], [-6.13, 5.072, 18.882], [-9.636, 5.118, 18.779], [-13.003, 5.166, 18.589], [-16.454, 5.075, 18.602], [-0.843, 3.656, 19.75], [-4.349, 3.686, 19.929], [-7.925, 3.704, 19.994], [-11.37, 3.701, 19.849], [-14.712, 3.67, 19.702], [-2.613, 1.313, 19.888], [-6.133, 1.319, 19.924], [-9.66, 1.337, 19.936], [-13.0, 1.3, 19.863], [-16.442, 1.296, 19.739], [-0.835, 6.018, 20.863], [-4.352, 6.054, 21.027], [-7.914, 6.055, 21.06], [-11.353, 5.988, 21.063], [-14.728, 5.985, 20.876], [-2.586, 2.974, 21.746], [-6.121, 2.994, 21.82], [-9.635, 2.986, 21.865], [-13.046, 2.95, 21.763], [-16.445, 2.983, 21.62]]}, "structure_relaxed_in_r2scan": {"lattice_angstrom": [[0.0, 6.132, 0.0], [-17.344, 0.0, 0.0], [-5.082, -2.197, 39.478]], "species": ["Pt", "Pt", "Pt", "Pt", "Pt", "Pt", "Pt", "Pt", "Pt", "Pt", "Ge", "Ge", "Ge", "Ge", "Ge", "Ge", "Ge", "Ge", "Ge", "Ge", "Pt", "Pt", "Pt", "Pt", "Pt", "Pt", "Pt", "Pt", "Sb", "Pt", "Ga", "Sb", "Sb", "Sb", "Ga", "Ga", "Ga", "Pt", "Ga", "Pt", "Ga", "Sb", "Sb", "Ga", "Ga", "Sb", "Sb", "Sb", "Sb", "Ga", "Ga", "Sb", "Sb", "Ga", "Ga", "Sb", "Sb", "Sb", "Sb", "Ga", "Ga", "Ga", "Ga", "Sb", "Sb", "Sb", "Sb", "Ga", "Ga", "Ga", "Ga", "Sb", "Sb", "Sb", "Sb", "Ga", "Ga", "Ga", "Ga", "Sb", "Sb", "Sb", "Sb", "Ga", "Ga", "Ga", "Ga", "Sb", "Sb", "Sb", "Sb", "Ga", "Ga", "Ga", "Ga", "Sb", "Sb", "Sb", "Sb", "Ga", "Ga", "Ga", "Ga", "Ga", "Ga", "Sb", "Ga", "Sb", "Sb", "Ga", "Sb", "Sb", "Ga", "Sb", "Ga", "Ga", "Sb", "Ga", "Sb", "Sb", "Ga", "Ga", "Ga", "Sb", "Sb", "Sb", "Ga", "Pt", "Pt", "Pt", "Pt", "Pt", "Pt", "Pt", "Pt", "Pt", "Pt", "Ge", "Ge", "Ge", "Ge", "Ge", "Ge", "Ge", "Ge", "Ge", "Ge", "Pt", "Pt", "Pt", "Pt", "Pt", "Pt", "Pt", "Pt", "Pt", "Pt", "Ge", "Ge", "Ge", "Ge", "Ge", "Ge", "Ge", "Ge", "Ge", "Ge", "Pt", "Pt", "Pt", "Pt", "Pt", "Pt", "Pt", "Pt", "Pt", "Pt", "Ge", "Ge", "Ge", "Ge", "Ge", "Ge", "Ge", "Ge", "Ge", "Ge"], "cartesian_positions_angstrom": [[-13.084, 0.43, -16.731], [-1.051, 2.843, -16.656], [-16.565, 0.404, -16.64], [-11.384, 2.792, -16.734], [-9.706, 0.438, -16.706], [-4.514, 2.829, -16.545], [-6.294, 0.409, -16.522], [-14.864, 2.753, -16.591], [-2.767, 0.431, -16.538], [-7.97, 2.806, -16.574], [-13.115, 4.173, -15.684], [-9.714, 4.222, -15.601], [-16.549, 4.171, -15.534], [-6.322, 4.186, -15.407], [-2.77, 4.218, -15.38], [-0.928, 1.2, -14.804], [-4.492, 1.131, -14.716], [-8.157, 1.12, -14.706], [-11.434, 1.482, -14.631], [-14.625, 1.253, -14.607], [-12.866, 5.701, -13.864], [-16.482, 5.937, -13.79], [-0.858, 3.504, -13.709], [-9.981, 5.778, -13.721], [-6.276, 5.895, -13.584], [-4.665, 3.426, -13.6], [-2.634, 5.967, -13.531], [-14.06, 2.905, -12.74], [-11.44, 3.606, -12.699], [-8.995, 2.302, -12.726], [-8.111, 4.652, -12.464], [-2.681, 2.23, -12.244], [-16.505, 2.068, -12.164], [-6.439, 2.02, -12.121], [-14.698, 5.25, -12.119], [-0.742, 5.349, -11.952], [-4.484, 5.315, -11.957], [-12.942, 0.755, -11.292], [-10.373, 0.642, -11.358], [-10.996, 2.826, -10.171], [-13.968, 2.62, -10.078], [-8.899, 4.486, -9.802], [-17.236, 4.4, -9.694], [-2.194, 3.086, -9.628], [-6.594, 3.098, -9.583], [-12.738, 4.904, -9.611], [-4.395, 4.559, -9.488], [-15.15, 1.639, -7.729], [-10.84, 1.692, -7.724], [-17.302, 6.106, -7.661], [-8.818, 6.086, -7.616], [-2.149, 1.486, -7.555], [-6.611, 1.459, -7.542], [-4.365, 0.099, -7.475], [-12.979, 0.168, -7.401], [-13.008, 4.599, -5.42], [-8.672, 4.599, -5.42], [-4.336, 4.599, -5.42], [0.0, 4.599, -5.42], [-10.84, 3.066, -5.42], [-6.504, 3.066, -5.42], [-2.168, 3.066, -5.42], [-15.176, 3.066, -5.42], [-10.84, 1.533, -3.252], [-6.504, 1.533, -3.252], [-2.168, 1.533, -3.252], [-15.176, 1.533, -3.252], [-8.672, 0.0, -3.252], [-4.336, 0.0, -3.252], [0.0, 0.0, -3.252], [-13.008, 0.0, -3.252], [-8.672, 4.599, -1.084], [-4.336, 4.599, -1.084], [0.0, 4.599, -1.084], [-13.008, 4.599, -1.084], [-6.504, 3.066, -1.084], [-2.168, 3.066, -1.084], [-15.176, 3.066, -1.084], [-10.84, 3.066, -1.084], [-6.504, 1.533, 1.084], [-2.168, 1.533, 1.084], [-15.176, 1.533, 1.084], [-10.84, 1.533, 1.084], [-4.336, 0.0, 1.084], [0.0, 0.0, 1.084], [-13.008, 0.0, 1.084], [-8.672, 0.0, 1.084], [-4.336, 4.599, 3.252], [0.0, 4.599, 3.252], [-13.008, 4.599, 3.252], [-8.672, 4.599, 3.252], [-2.168, 3.066, 3.252], [-15.176, 3.066, 3.252], [-10.84, 3.066, 3.252], [-6.504, 3.066, 3.252], [-2.168, 1.533, 5.42], [-15.176, 1.533, 5.42], [-10.84, 1.533, 5.42], [-6.504, 1.533, 5.42], [0.0, 0.0, 5.42], [-13.008, 0.0, 5.42], [-8.672, 0.0, 5.42], [-4.336, 0.0, 5.42], [-10.819, 3.09, 7.547], [-2.159, 3.121, 7.556], [-13.012, 4.521, 7.538], [-15.211, 3.084, 7.562], [-8.646, 4.594, 7.594], [-4.346, 4.624, 7.618], [-6.504, 3.048, 7.613], [-0.017, 4.641, 7.636], [-10.869, 1.424, 9.614], [-4.354, 0.226, 9.635], [-15.14, 1.38, 9.612], [-8.635, 6.138, 9.747], [-12.985, 5.949, 9.722], [-2.153, 1.716, 9.798], [-0.045, 6.112, 9.887], [-6.55, 1.678, 9.887], [-3.759, 5.528, 12.156], [-2.597, 2.922, 12.174], [-11.01, 1.974, 12.145], [-14.951, 1.938, 12.124], [-8.928, 5.263, 12.339], [-12.915, 5.057, 12.341], [-16.846, 5.077, 12.408], [-6.344, 1.957, 12.659], [-6.241, 5.653, 13.11], [-11.029, 3.806, 13.755], [-12.982, 1.284, 13.649], [-4.611, 3.438, 13.81], [-14.818, 3.772, 13.706], [-9.387, 1.276, 13.924], [-16.596, 1.222, 13.882], [-1.026, 3.604, 13.961], [-2.866, 1.212, 14.011], [-7.741, 3.532, 14.034], [-1.066, 5.959, 14.85], [-11.192, 6.073, 14.857], [-14.768, 6.071, 14.835], [-4.647, 5.989, 15.028], [-7.691, 6.025, 15.119], [-12.975, 3.019, 15.446], [-6.117, 2.82, 15.725], [-16.504, 2.995, 15.623], [-2.774, 2.989, 15.717], [-9.495, 2.999, 15.751], [-13.007, 0.667, 16.636], [-11.334, 4.394, 16.735], [-14.706, 4.385, 16.682], [-6.128, 0.631, 16.954], [-4.479, 4.353, 16.915], [-0.912, 4.37, 16.801], [-16.509, 0.635, 16.769], [-9.598, 0.654, 16.902], [-2.695, 0.61, 16.896], [-7.789, 4.366, 17.0], [-0.907, 2.004, 17.87], [-4.379, 2.032, 18.073], [-7.886, 2.042, 18.085], [-11.366, 2.071, 17.926], [-14.715, 2.019, 17.838], [-2.648, 5.054, 18.691], [-6.126, 5.073, 18.863], [-9.63, 5.096, 18.724], [-13.008, 5.14, 18.586], [-16.47, 5.06, 18.574], [-0.858, 3.656, 19.725], [-4.344, 3.686, 19.929], [-7.926, 3.714, 19.962], [-11.348, 3.703, 19.856], [-14.737, 3.677, 19.694], [-2.605, 1.301, 19.851], [-6.148, 1.32, 19.9], [-9.632, 1.318, 19.886], [-12.993, 1.282, 19.841], [-16.488, 1.278, 19.718], [-0.856, 5.999, 20.885], [-4.352, 6.065, 21.019], [-7.914, 6.056, 21.066], [-11.32, 5.996, 21.052], [-14.752, 6.001, 20.868], [-2.564, 2.945, 21.712], [-6.11, 2.992, 21.777], [-9.64, 2.966, 21.815], [-13.061, 2.961, 21.702], [-16.457, 2.951, 21.583]]}}, {"contact_face": "(001)", "contact_strains_percent": [6.2, -6.6], "area_angstrom2": 106.4, "formula": "Ga46Ge40Pt53Sb47", "electron_barrier_eV": 0.54, "hole_barrier_eV": -0.0, "interface_energy_J_per_m2": 0.5, "rough_electron_barriers_at_the_semiconductors_upper_and_lower_faces_from_the_field_in_its_middle_eV": [0.62, 0.46], "depth_of_the_deepest_atom_whose_bonding_differs_from_the_bulks_angstrom": 4.2, "k_mesh": [4, 2, 1], "largest_force_eV_per_angstrom": 0.116, "relaxation_settled": true, "thickest_mixed_layer_angstrom": 1.8, "contact_atoms": 93, "contact_atoms_over_3.6_angstrom_from_the_semiconductors": 56, "structure_from_the_learned_potential": {"lattice_angstrom": [[0.0, 6.132, 0.0], [-17.344, 0.0, 0.0], [1.368, -2.362, 38.971]], "species": ["Pt", "Pt", "Pt", "Pt", "Pt", "Ge", "Ge", "Ge", "Ge", "Ge", "Ge", "Ge", "Ge", "Ge", "Ge", "Pt", "Pt", "Pt", "Pt", "Pt", "Pt", "Pt", "Pt", "Pt", "Pt", "Ga", "Ga", "Sb", "Sb", "Sb", "Pt", "Ga", "Sb", "Sb", "Sb", "Sb", "Ga", "Ga", "Ga", "Ga", "Ga", "Ga", "Sb", "Sb", "Sb", "Sb", "Ga", "Sb", "Sb", "Sb", "Sb", "Ga", "Ga", "Ga", "Ga", "Sb", "Sb", "Sb", "Sb", "Ga", "Ga", "Ga", "Ga", "Sb", "Sb", "Sb", "Sb", "Ga", "Ga", "Ga", "Ga", "Sb", "Sb", "Sb", "Sb", "Ga", "Ga", "Ga", "Ga", "Sb", "Sb", "Sb", "Sb", "Ga", "Ga", "Ga", "Ga", "Sb", "Sb", "Sb", "Sb", "Ga", "Ga", "Ga", "Ga", "Ga", "Ga", "Sb", "Sb", "Ga", "Ga", "Sb", "Sb", "Ga", "Ga", "Sb", "Sb", "Sb", "Sb", "Sb", "Ga", "Pt", "Sb", "Sb", "Pt", "Sb", "Ga", "Ga", "Ga", "Pt", "Ga", "Ga", "Pt", "Pt", "Pt", "Pt", "Pt", "Pt", "Pt", "Pt", "Pt", "Ge", "Ge", "Ge", "Ge", "Ge", "Ge", "Ge", "Ge", "Ge", "Ge", "Pt", "Pt", "Pt", "Pt", "Pt", "Pt", "Pt", "Pt", "Pt", "Pt", "Ge", "Ge", "Ge", "Ge", "Ge", "Ge", "Ge", "Ge", "Ge", "Ge", "Pt", "Pt", "Pt", "Pt", "Pt", "Pt", "Pt", "Pt", "Pt", "Pt", "Ge", "Ge", "Ge", "Ge", "Ge", "Ge", "Ge", "Ge", "Ge", "Ge", "Pt", "Pt", "Pt", "Pt", "Pt"], "cartesian_positions_angstrom": [[-13.095, 2.451, -15.756], [-16.512, 2.352, -15.694], [-6.081, 2.458, -15.599], [-9.635, 2.383, -15.614], [-2.678, 2.457, -15.579], [-14.814, 0.452, -14.912], [-11.315, 0.453, -14.845], [-4.394, 0.439, -14.764], [-7.914, 0.413, -14.782], [-0.913, 0.394, -14.797], [-16.521, 4.2, -13.987], [-13.035, 4.325, -13.945], [-9.62, 4.197, -13.877], [-2.636, 4.268, -13.743], [-6.202, 4.305, -13.712], [-14.72, 2.426, -13.436], [-0.872, 2.406, -13.369], [-7.87, 2.418, -13.343], [-11.482, 2.41, -13.369], [-4.423, 2.423, -13.275], [-14.855, 5.435, -12.635], [-11.245, 5.51, -12.543], [-0.734, 5.422, -12.47], [-4.399, 5.491, -12.421], [-8.152, 5.578, -12.387], [-13.119, 0.995, -11.81], [-9.712, 1.403, -11.823], [-16.394, 1.317, -11.672], [-2.561, 1.296, -11.643], [-6.238, 1.277, -11.587], [-13.215, 3.393, -11.274], [-10.86, 2.881, -10.095], [-8.636, 4.539, -9.942], [-0.131, 4.543, -9.919], [-12.303, 5.348, -9.897], [-4.365, 4.526, -9.861], [-15.186, 3.073, -9.874], [-2.247, 2.976, -9.533], [-6.505, 3.01, -9.525], [-8.723, 6.064, -7.689], [-17.339, 6.061, -7.677], [-4.358, 6.049, -7.647], [-10.79, 1.649, -7.639], [-15.207, 1.568, -7.63], [-6.526, 1.422, -7.473], [-2.183, 1.416, -7.467], [-12.969, 0.171, -7.472], [-13.008, 4.599, -5.42], [-8.672, 4.599, -5.42], [-4.336, 4.599, -5.42], [0.0, 4.599, -5.42], [-10.84, 3.066, -5.42], [-6.504, 3.066, -5.42], [-2.168, 3.066, -5.42], [-15.176, 3.066, -5.42], [-10.84, 1.533, -3.252], [-6.504, 1.533, -3.252], [-2.168, 1.533, -3.252], [-15.176, 1.533, -3.252], [-8.672, 0.0, -3.252], [-4.336, 0.0, -3.252], [0.0, 0.0, -3.252], [-13.008, 0.0, -3.252], [-8.672, 4.599, -1.084], [-4.336, 4.599, -1.084], [0.0, 4.599, -1.084], [-13.008, 4.599, -1.084], [-6.504, 3.066, -1.084], [-2.168, 3.066, -1.084], [-15.176, 3.066, -1.084], [-10.84, 3.066, -1.084], [-6.504, 1.533, 1.084], [-2.168, 1.533, 1.084], [-15.176, 1.533, 1.084], [-10.84, 1.533, 1.084], [-4.336, 0.0, 1.084], [0.0, 0.0, 1.084], [-13.008, 0.0, 1.084], [-8.672, 0.0, 1.084], [-4.336, 4.599, 3.252], [0.0, 4.599, 3.252], [-13.008, 4.599, 3.252], [-8.672, 4.599, 3.252], [-2.168, 3.066, 3.252], [-15.176, 3.066, 3.252], [-10.84, 3.066, 3.252], [-6.504, 3.066, 3.252], [-2.168, 1.533, 5.42], [-15.176, 1.533, 5.42], [-10.84, 1.533, 5.42], [-6.504, 1.533, 5.42], [0.0, 0.0, 5.42], [-13.008, 0.0, 5.42], [-8.672, 0.0, 5.42], [-4.336, 0.0, 5.42], [-6.412, 3.323, 7.405], [-2.35, 3.189, 7.502], [-12.972, 4.523, 7.501], [-0.028, 4.532, 7.523], [-15.17, 3.056, 7.604], [-10.727, 3.052, 7.612], [-4.321, 4.931, 7.743], [-8.672, 4.708, 7.749], [-13.116, 6.116, 9.56], [-17.245, 0.024, 9.576], [-5.774, 2.044, 9.728], [-2.872, 1.816, 9.791], [-15.18, 1.586, 9.859], [-11.203, 1.745, 9.953], [-9.238, 5.965, 10.734], [-6.567, 6.018, 10.977], [-1.66, 0.05, 11.246], [-17.138, 4.173, 11.568], [-3.362, 4.174, 11.623], [-6.034, 3.754, 11.674], [-12.791, 4.449, 11.736], [-8.355, 3.205, 12.341], [-15.119, 1.604, 12.659], [-1.307, 1.924, 12.803], [-10.318, 4.695, 12.886], [-5.003, 1.782, 12.949], [-11.311, 2.074, 12.867], [-9.069, 1.075, 13.31], [-16.967, 6.119, 13.422], [-6.431, 5.92, 13.549], [-13.129, 0.235, 13.52], [-3.246, 0.031, 13.601], [-13.521, 3.054, 14.052], [-16.757, 3.071, 14.111], [-3.066, 3.069, 14.17], [-6.672, 3.05, 14.363], [-8.457, 4.935, 14.719], [-15.074, 5.022, 14.676], [-1.349, 4.934, 14.814], [-4.82, 4.82, 15.003], [-11.67, 4.84, 14.906], [-6.56, 1.018, 15.8], [-9.864, 1.576, 15.628], [-16.91, 1.173, 15.723], [-3.064, 1.157, 15.833], [-13.398, 1.161, 15.821], [-1.297, 3.075, 16.512], [-15.137, 3.152, 16.506], [-11.825, 3.007, 16.551], [-4.788, 2.954, 16.634], [-8.178, 3.176, 16.654], [-11.454, 6.192, 17.081], [-15.202, 6.176, 17.161], [-1.292, 6.148, 17.206], [-4.771, 6.13, 17.304], [-8.44, 6.189, 17.113], [-13.443, 4.317, 17.92], [-16.904, 4.226, 17.913], [-3.031, 4.224, 17.962], [-6.472, 4.303, 18.033], [-10.007, 4.201, 17.912], [-11.694, 1.892, 18.867], [-15.177, 1.951, 18.816], [-1.31, 1.915, 18.87], [-4.764, 1.912, 18.964], [-8.225, 1.914, 18.875], [-13.431, 6.195, 19.524], [-16.924, 6.127, 19.583], [-3.012, 6.123, 19.644], [-6.529, 6.188, 19.655], [-9.934, 6.136, 19.591], [-13.444, 3.128, 20.266], [-16.922, 3.064, 20.279], [-3.016, 3.102, 20.34], [-6.494, 3.093, 20.363], [-9.984, 3.102, 20.279], [-11.708, 5.021, 20.969], [-15.168, 4.995, 20.968], [-1.277, 5.004, 21.083], [-4.762, 5.003, 21.088], [-8.239, 4.983, 21.054], [-13.453, 1.212, 21.873], [-16.92, 1.164, 21.945], [-3.012, 1.208, 21.977], [-6.491, 1.174, 22.013], [-9.952, 1.181, 21.897], [-11.685, 3.144, 22.671], [-15.192, 3.086, 22.66], [-1.295, 3.119, 22.75], [-4.777, 3.121, 22.787], [-8.253, 3.061, 22.703]]}, "structure_relaxed_in_r2scan": {"lattice_angstrom": [[0.0, 6.132, 0.0], [-17.344, 0.0, 0.0], [1.347, -2.353, 38.944]], "species": ["Pt", "Pt", "Pt", "Pt", "Pt", "Ge", "Ge", "Ge", "Ge", "Ge", "Ge", "Ge", "Ge", "Ge", "Ge", "Pt", "Pt", "Pt", "Pt", "Pt", "Pt", "Pt", "Pt", "Pt", "Pt", "Ga", "Ga", "Sb", "Sb", "Sb", "Pt", "Ga", "Sb", "Sb", "Sb", "Sb", "Ga", "Ga", "Ga", "Ga", "Ga", "Ga", "Sb", "Sb", "Sb", "Sb", "Ga", "Sb", "Sb", "Sb", "Sb", "Ga", "Ga", "Ga", "Ga", "Sb", "Sb", "Sb", "Sb", "Ga", "Ga", "Ga", "Ga", "Sb", "Sb", "Sb", "Sb", "Ga", "Ga", "Ga", "Ga", "Sb", "Sb", "Sb", "Sb", "Ga", "Ga", "Ga", "Ga", "Sb", "Sb", "Sb", "Sb", "Ga", "Ga", "Ga", "Ga", "Sb", "Sb", "Sb", "Sb", "Ga", "Ga", "Ga", "Ga", "Ga", "Ga", "Sb", "Sb", "Ga", "Ga", "Sb", "Sb", "Ga", "Ga", "Sb", "Sb", "Sb", "Sb", "Sb", "Ga", "Pt", "Sb", "Sb", "Pt", "Sb", "Ga", "Ga", "Ga", "Pt", "Ga", "Ga", "Pt", "Pt", "Pt", "Pt", "Pt", "Pt", "Pt", "Pt", "Pt", "Ge", "Ge", "Ge", "Ge", "Ge", "Ge", "Ge", "Ge", "Ge", "Ge", "Pt", "Pt", "Pt", "Pt", "Pt", "Pt", "Pt", "Pt", "Pt", "Pt", "Ge", "Ge", "Ge", "Ge", "Ge", "Ge", "Ge", "Ge", "Ge", "Ge", "Pt", "Pt", "Pt", "Pt", "Pt", "Pt", "Pt", "Pt", "Pt", "Pt", "Ge", "Ge", "Ge", "Ge", "Ge", "Ge", "Ge", "Ge", "Ge", "Ge", "Pt", "Pt", "Pt", "Pt", "Pt"], "cartesian_positions_angstrom": [[-13.068, 2.402, -15.768], [-16.489, 2.387, -15.671], [-6.098, 2.443, -15.614], [-9.6, 2.37, -15.614], [-2.63, 2.455, -15.582], [-14.802, 0.456, -14.886], [-11.306, 0.462, -14.857], [-4.371, 0.432, -14.73], [-7.889, 0.417, -14.774], [-0.9, 0.413, -14.798], [-16.507, 4.212, -13.926], [-13.029, 4.316, -13.966], [-9.599, 4.182, -13.85], [-2.62, 4.219, -13.698], [-6.177, 4.295, -13.674], [-14.673, 2.424, -13.426], [-0.832, 2.392, -13.334], [-7.84, 2.404, -13.325], [-11.462, 2.43, -13.394], [-4.432, 2.416, -13.261], [-14.796, 5.414, -12.582], [-11.266, 5.515, -12.541], [-0.761, 5.406, -12.416], [-4.361, 5.458, -12.364], [-8.111, 5.54, -12.356], [-13.084, 1.004, -11.855], [-9.707, 1.373, -11.887], [-16.364, 1.279, -11.651], [-2.56, 1.301, -11.634], [-6.232, 1.237, -11.569], [-13.19, 3.381, -11.268], [-10.858, 2.881, -10.118], [-8.618, 4.529, -9.931], [-0.151, 4.529, -9.907], [-12.292, 5.348, -9.896], [-4.365, 4.511, -9.843], [-15.191, 3.078, -9.894], [-2.257, 2.969, -9.531], [-6.492, 2.999, -9.532], [-8.719, 6.052, -7.683], [-17.337, 6.061, -7.676], [-4.359, 6.037, -7.643], [-10.776, 1.657, -7.646], [-15.218, 1.588, -7.635], [-6.52, 1.424, -7.47], [-2.19, 1.415, -7.461], [-12.97, 0.193, -7.455], [-13.008, 4.599, -5.42], [-8.672, 4.599, -5.42], [-4.336, 4.599, -5.42], [0.0, 4.599, -5.42], [-10.84, 3.066, -5.42], [-6.504, 3.066, -5.42], [-2.168, 3.066, -5.42], [-15.176, 3.066, -5.42], [-10.84, 1.533, -3.252], [-6.504, 1.533, -3.252], [-2.168, 1.533, -3.252], [-15.176, 1.533, -3.252], [-8.672, 0.0, -3.252], [-4.336, 0.0, -3.252], [0.0, 0.0, -3.252], [-13.008, 0.0, -3.252], [-8.672, 4.599, -1.084], [-4.336, 4.599, -1.084], [0.0, 4.599, -1.084], [-13.008, 4.599, -1.084], [-6.504, 3.066, -1.084], [-2.168, 3.066, -1.084], [-15.176, 3.066, -1.084], [-10.84, 3.066, -1.084], [-6.504, 1.533, 1.084], [-2.168, 1.533, 1.084], [-15.176, 1.533, 1.084], [-10.84, 1.533, 1.084], [-4.336, 0.0, 1.084], [0.0, 0.0, 1.084], [-13.008, 0.0, 1.084], [-8.672, 0.0, 1.084], [-4.336, 4.599, 3.252], [0.0, 4.599, 3.252], [-13.008, 4.599, 3.252], [-8.672, 4.599, 3.252], [-2.168, 3.066, 3.252], [-15.176, 3.066, 3.252], [-10.84, 3.066, 3.252], [-6.504, 3.066, 3.252], [-2.168, 1.533, 5.42], [-15.176, 1.533, 5.42], [-10.84, 1.533, 5.42], [-6.504, 1.533, 5.42], [0.0, 0.0, 5.42], [-13.008, 0.0, 5.42], [-8.672, 0.0, 5.42], [-4.336, 0.0, 5.42], [-6.391, 3.3, 7.422], [-2.339, 3.193, 7.506], [-12.976, 4.549, 7.539], [-0.018, 4.537, 7.534], [-15.158, 3.051, 7.615], [-10.744, 3.058, 7.616], [-4.325, 4.94, 7.726], [-8.661, 4.688, 7.737], [-13.11, 6.166, 9.597], [-17.266, 0.078, 9.555], [-5.774, 2.037, 9.733], [-2.861, 1.83, 9.795], [-15.189, 1.618, 9.896], [-11.132, 1.729, 9.973], [-9.185, 5.933, 10.7], [-6.514, 5.981, 10.941], [-1.648, 0.044, 11.238], [-17.14, 4.173, 11.59], [-3.342, 4.157, 11.658], [-6.03, 3.738, 11.701], [-12.763, 4.402, 11.742], [-8.378, 3.252, 12.347], [-15.104, 1.614, 12.695], [-1.29, 1.918, 12.797], [-10.319, 4.789, 12.876], [-5.004, 1.754, 12.993], [-11.29, 2.042, 12.848], [-9.005, 1.096, 13.328], [-16.961, 6.143, 13.447], [-6.459, 5.911, 13.543], [-13.108, 0.234, 13.47], [-3.163, 0.048, 13.617], [-13.458, 3.045, 14.074], [-16.754, 3.062, 14.105], [-3.09, 3.011, 14.161], [-6.703, 3.017, 14.352], [-8.466, 4.935, 14.754], [-15.06, 4.989, 14.675], [-1.322, 4.903, 14.833], [-4.797, 4.823, 14.946], [-11.668, 4.82, 14.891], [-6.555, 1.029, 15.794], [-9.894, 1.524, 15.619], [-16.913, 1.161, 15.728], [-3.054, 1.144, 15.867], [-13.386, 1.165, 15.787], [-1.28, 3.06, 16.505], [-15.161, 3.101, 16.51], [-11.779, 3.01, 16.552], [-4.788, 2.992, 16.618], [-8.236, 3.16, 16.633], [-11.508, 6.194, 17.072], [-15.169, 6.177, 17.132], [-1.275, 6.156, 17.228], [-4.794, 6.114, 17.28], [-8.407, 6.199, 17.113], [-13.448, 4.293, 17.878], [-16.898, 4.244, 17.894], [-3.023, 4.218, 17.946], [-6.487, 4.26, 18.0], [-10.019, 4.229, 17.931], [-11.709, 1.894, 18.868], [-15.173, 1.923, 18.828], [-1.3, 1.913, 18.89], [-4.776, 1.892, 18.944], [-8.237, 1.913, 18.881], [-13.438, 6.135, 19.518], [-16.905, 6.119, 19.602], [-3.027, 6.106, 19.644], [-6.506, 6.121, 19.646], [-9.939, 6.148, 19.582], [-13.446, 3.1, 20.269], [-16.902, 3.078, 20.269], [-3.03, 3.059, 20.33], [-6.498, 3.059, 20.355], [-9.992, 3.075, 20.286], [-11.706, 4.999, 20.941], [-15.161, 4.988, 20.984], [-1.29, 4.994, 21.064], [-4.76, 4.975, 21.083], [-8.244, 4.964, 21.023], [-13.451, 1.192, 21.862], [-16.915, 1.181, 21.93], [-3.02, 1.191, 21.982], [-6.499, 1.165, 21.981], [-9.949, 1.17, 21.902], [-11.702, 3.131, 22.686], [-15.185, 3.091, 22.672], [-1.308, 3.126, 22.745], [-4.766, 3.112, 22.808], [-8.244, 3.066, 22.709]]}}, {"contact_face": "(010)", "contact_strains_percent": [0.1, 0.1], "area_angstrom2": 106.4, "formula": "Ga50Ge35Pt44Sb48", "electron_barrier_eV": 0.37, "hole_barrier_eV": 0.17, "interface_energy_J_per_m2": 0.65, "k_mesh": [4, 2, 1], "largest_force_eV_per_angstrom": 0.06, "relaxation_settled": true, "thickest_mixed_layer_angstrom": 2.0, "contact_atoms": 79, "contact_atoms_over_3.6_angstrom_from_the_semiconductors": 42, "structure_from_the_learned_potential": {"lattice_angstrom": [[0.0, 6.132, 0.0], [-17.344, 0.0, 0.0], [-2.613, -2.207, 38.732]], "species": ["Pt", "Pt", "Pt", "Pt", "Pt", "Ge", "Ge", "Ge", "Pt", "Ge", "Ge", "Ge", "Pt", "Pt", "Pt", "Pt", "Ge", "Pt", "Pt", "Ga", "Ge", "Ga", "Ga", "Pt", "Sb", "Sb", "Ga", "Sb", "Sb", "Ga", "Sb", "Sb", "Ga", "Ga", "Ga", "Sb", "Sb", "Ga", "Ga", "Sb", "Ga", "Sb", "Sb", "Ga", "Sb", "Ga", "Sb", "Sb", "Sb", "Sb", "Ga", "Ga", "Ga", "Ga", "Sb", "Sb", "Sb", "Sb", "Ga", "Ga", "Ga", "Ga", "Sb", "Sb", "Sb", "Sb", "Ga", "Ga", "Ga", "Ga", "Sb", "Sb", "Sb", "Sb", "Ga", "Ga", "Ga", "Ga", "Sb", "Sb", "Sb", "Sb", "Ga", "Ga", "Ga", "Ga", "Sb", "Sb", "Sb", "Sb", "Ga", "Ga", "Ga", "Ga", "Sb", "Sb", "Ga", "Sb", "Sb", "Ga", "Ga", "Ga", "Ga", "Ga", "Sb", "Sb", "Sb", "Ga", "Ga", "Sb", "Sb", "Sb", "Pt", "Pt", "Sb", "Pt", "Ga", "Ga", "Ga", "Sb", "Ga", "Ga", "Ge", "Pt", "Pt", "Ge", "Pt", "Ge", "Pt", "Ge", "Ge", "Ge", "Ge", "Pt", "Ge", "Pt", "Pt", "Ge", "Pt", "Pt", "Pt", "Pt", "Pt", "Pt", "Pt", "Pt", "Pt", "Ge", "Ge", "Ge", "Ge", "Ge", "Ge", "Pt", "Pt", "Pt", "Ge", "Ge", "Ge", "Ge", "Ge", "Ge", "Pt", "Pt", "Pt", "Pt", "Pt", "Pt", "Pt", "Pt", "Pt", "Ge", "Ge", "Ge", "Ge", "Ge", "Ge"], "cartesian_positions_angstrom": [[-6.764, 0.716, -15.663], [-9.67, 6.138, -15.67], [-12.612, 0.629, -15.746], [-1.079, 0.7, -15.726], [-3.889, 6.141, -15.669], [-0.034, 4.451, -15.685], [-14.458, 2.331, -15.647], [-2.969, 2.362, -15.623], [-15.516, 6.137, -15.597], [-5.801, 4.545, -15.515], [-11.51, 4.391, -15.527], [-8.656, 2.351, -15.45], [-6.781, 3.047, -13.905], [-9.726, 3.868, -13.834], [-15.619, 3.824, -13.905], [-3.913, 3.857, -13.855], [-13.667, 5.386, -13.888], [-12.813, 3.038, -13.862], [-1.096, 3.124, -13.874], [-16.828, 1.238, -13.678], [-2.251, 5.687, -13.641], [-9.598, 0.173, -13.186], [-17.283, 5.097, -12.46], [-7.699, 5.118, -12.317], [-2.879, 1.94, -12.229], [-10.952, 2.165, -12.155], [-5.179, 5.055, -12.149], [-6.453, 1.343, -11.993], [-14.836, 2.104, -12.001], [-12.886, 0.264, -11.815], [-8.546, 4.608, -9.889], [-0.09, 4.599, -9.82], [-2.224, 2.991, -9.804], [-6.52, 2.87, -9.725], [-10.798, 3.229, -9.713], [-4.389, 4.493, -9.676], [-12.98, 4.77, -9.691], [-15.183, 3.258, -9.656], [-8.653, 6.089, -7.642], [-10.793, 1.569, -7.618], [-0.02, 6.137, -7.622], [-15.182, 1.562, -7.605], [-2.192, 1.512, -7.602], [-4.357, 6.11, -7.581], [-6.515, 1.471, -7.52], [-12.981, 0.091, -7.518], [-13.008, 4.599, -5.42], [-8.672, 4.599, -5.42], [-4.336, 4.599, -5.42], [0.0, 4.599, -5.42], [-10.84, 3.066, -5.42], [-6.504, 3.066, -5.42], [-2.168, 3.066, -5.42], [-15.176, 3.066, -5.42], [-10.84, 1.533, -3.252], [-6.504, 1.533, -3.252], [-2.168, 1.533, -3.252], [-15.176, 1.533, -3.252], [-8.672, 0.0, -3.252], [-4.336, 0.0, -3.252], [0.0, 0.0, -3.252], [-13.008, 0.0, -3.252], [-8.672, 4.599, -1.084], [-4.336, 4.599, -1.084], [0.0, 4.599, -1.084], [-13.008, 4.599, -1.084], [-6.504, 3.066, -1.084], [-2.168, 3.066, -1.084], [-15.176, 3.066, -1.084], [-10.84, 3.066, -1.084], [-6.504, 1.533, 1.084], [-2.168, 1.533, 1.084], [-15.176, 1.533, 1.084], [-10.84, 1.533, 1.084], [-4.336, 0.0, 1.084], [0.0, 0.0, 1.084], [-13.008, 0.0, 1.084], [-8.672, 0.0, 1.084], [-4.336, 4.599, 3.252], [0.0, 4.599, 3.252], [-13.008, 4.599, 3.252], [-8.672, 4.599, 3.252], [-2.168, 3.066, 3.252], [-15.176, 3.066, 3.252], [-10.84, 3.066, 3.252], [-6.504, 3.066, 3.252], [-2.168, 1.533, 5.42], [-15.176, 1.533, 5.42], [-10.84, 1.533, 5.42], [-6.504, 1.533, 5.42], [0.0, 0.0, 5.42], [-13.008, 0.0, 5.42], [-8.672, 0.0, 5.42], [-4.336, 0.0, 5.42], [-17.333, 4.538, 7.577], [-4.379, 4.579, 7.582], [-10.816, 3.12, 7.583], [-8.669, 4.657, 7.578], [-12.99, 4.594, 7.581], [-6.57, 3.049, 7.58], [-2.191, 3.057, 7.605], [-15.113, 2.998, 7.626], [-0.114, 0.084, 9.624], [-4.39, 0.092, 9.65], [-15.121, 1.323, 9.757], [-2.259, 1.653, 9.87], [-6.582, 1.629, 9.831], [-8.294, 5.738, 10.006], [-13.198, 5.55, 10.051], [-10.719, 2.768, 10.28], [-11.158, 0.332, 11.68], [-0.135, 4.548, 11.81], [-12.579, 3.871, 11.814], [-9.313, 4.505, 11.846], [-4.298, 5.042, 12.045], [-2.281, 3.026, 12.137], [-14.38, 2.273, 12.113], [-7.542, 2.837, 12.11], [-0.85, 1.074, 12.956], [-13.711, 5.345, 13.687], [-10.625, 3.407, 13.716], [-8.039, 5.644, 13.711], [-2.013, 4.831, 13.872], [-3.377, 0.815, 13.847], [-12.337, 1.584, 13.782], [-4.662, 3.051, 13.827], [-15.73, 1.113, 13.882], [-16.538, 3.371, 14.125], [-6.636, 1.546, 13.984], [-11.246, 0.243, 15.587], [-14.095, 2.19, 15.675], [-8.368, 2.268, 15.549], [-5.484, 0.154, 15.638], [-9.429, 4.633, 15.614], [-2.568, 2.142, 15.771], [-12.292, 3.941, 15.704], [-3.724, 4.56, 15.787], [-17.037, 0.199, 15.813], [-15.184, 4.626, 15.837], [-0.829, 3.975, 15.907], [-6.541, 3.956, 15.766], [-15.193, 0.85, 17.608], [-3.788, 0.845, 17.612], [-9.482, 0.919, 17.389], [-0.817, 1.572, 17.588], [-6.64, 1.524, 17.56], [-12.33, 1.521, 17.609], [-13.342, 5.275, 17.583], [-1.947, 5.316, 17.673], [-7.693, 5.278, 17.5], [-16.271, 3.236, 17.642], [-4.816, 3.23, 17.584], [-10.579, 3.297, 17.508], [-12.302, 3.936, 19.474], [-0.791, 3.912, 19.456], [-6.63, 3.931, 19.414], [-17.04, 0.182, 19.412], [-5.585, 0.173, 19.413], [-11.212, 0.228, 19.443], [-14.099, 2.209, 19.46], [-2.636, 2.222, 19.422], [-8.434, 2.191, 19.355], [-15.194, 4.619, 19.472], [-3.743, 4.606, 19.434], [-9.453, 4.621, 19.353], [-15.224, 0.855, 21.281], [-3.757, 0.849, 21.22], [-9.482, 0.946, 21.28], [-0.818, 1.538, 21.257], [-6.662, 1.522, 21.235], [-12.321, 1.517, 21.329], [-13.383, 5.292, 21.329], [-1.884, 5.284, 21.284], [-7.721, 5.265, 21.311], [-16.311, 3.204, 21.239], [-4.839, 3.229, 21.244], [-10.51, 3.304, 21.314]]}, "structure_relaxed_in_r2scan": {"lattice_angstrom": [[0.0, 6.132, 0.0], [-17.344, 0.0, 0.0], [-2.61, -2.206, 38.697]], "species": ["Pt", "Pt", "Pt", "Pt", "Pt", "Ge", "Ge", "Ge", "Pt", "Ge", "Ge", "Ge", "Pt", "Pt", "Pt", "Pt", "Ge", "Pt", "Pt", "Ga", "Ge", "Ga", "Ga", "Pt", "Sb", "Sb", "Ga", "Sb", "Sb", "Ga", "Sb", "Sb", "Ga", "Ga", "Ga", "Sb", "Sb", "Ga", "Ga", "Sb", "Ga", "Sb", "Sb", "Ga", "Sb", "Ga", "Sb", "Sb", "Sb", "Sb", "Ga", "Ga", "Ga", "Ga", "Sb", "Sb", "Sb", "Sb", "Ga", "Ga", "Ga", "Ga", "Sb", "Sb", "Sb", "Sb", "Ga", "Ga", "Ga", "Ga", "Sb", "Sb", "Sb", "Sb", "Ga", "Ga", "Ga", "Ga", "Sb", "Sb", "Sb", "Sb", "Ga", "Ga", "Ga", "Ga", "Sb", "Sb", "Sb", "Sb", "Ga", "Ga", "Ga", "Ga", "Sb", "Sb", "Ga", "Sb", "Sb", "Ga", "Ga", "Ga", "Ga", "Ga", "Sb", "Sb", "Sb", "Ga", "Ga", "Sb", "Sb", "Sb", "Pt", "Pt", "Sb", "Pt", "Ga", "Ga", "Ga", "Sb", "Ga", "Ga", "Ge", "Pt", "Pt", "Ge", "Pt", "Ge", "Pt", "Ge", "Ge", "Ge", "Ge", "Pt", "Ge", "Pt", "Pt", "Ge", "Pt", "Pt", "Pt", "Pt", "Pt", "Pt", "Pt", "Pt", "Pt", "Ge", "Ge", "Ge", "Ge", "Ge", "Ge", "Pt", "Pt", "Pt", "Ge", "Ge", "Ge", "Ge", "Ge", "Ge", "Pt", "Pt", "Pt", "Pt", "Pt", "Pt", "Pt", "Pt", "Pt", "Ge", "Ge", "Ge", "Ge", "Ge", "Ge"], "cartesian_positions_angstrom": [[-6.787, 0.735, -15.672], [-9.697, 6.144, -15.627], [-12.653, 0.618, -15.73], [-1.103, 0.655, -15.722], [-3.918, 6.129, -15.632], [-0.006, 4.439, -15.701], [-14.475, 2.361, -15.656], [-2.965, 2.349, -15.622], [-15.538, 6.169, -15.574], [-5.851, 4.572, -15.49], [-11.533, 4.4, -15.516], [-8.664, 2.34, -15.406], [-6.733, 3.022, -13.89], [-9.762, 3.886, -13.847], [-15.619, 3.826, -13.883], [-3.891, 3.844, -13.855], [-13.71, 5.398, -13.87], [-12.844, 3.064, -13.827], [-1.081, 3.099, -13.923], [-16.847, 1.221, -13.647], [-2.252, 5.67, -13.638], [-9.684, 0.112, -13.102], [-17.314, 5.069, -12.485], [-7.694, 5.072, -12.343], [-2.836, 1.958, -12.242], [-10.957, 2.177, -12.17], [-5.194, 4.958, -12.129], [-6.407, 1.302, -11.998], [-14.877, 2.104, -11.97], [-12.912, 0.283, -11.815], [-8.484, 4.584, -9.898], [-0.087, 4.61, -9.821], [-2.213, 2.985, -9.801], [-6.472, 2.822, -9.731], [-10.796, 3.256, -9.739], [-4.372, 4.483, -9.65], [-12.978, 4.781, -9.687], [-15.18, 3.267, -9.628], [-8.654, 6.086, -7.658], [-10.779, 1.59, -7.63], [-0.025, 6.136, -7.616], [-15.184, 1.559, -7.596], [-2.189, 1.513, -7.6], [-4.352, 6.114, -7.571], [-6.514, 1.465, -7.504], [-12.972, 0.11, -7.514], [-13.008, 4.599, -5.42], [-8.672, 4.599, -5.42], [-4.336, 4.599, -5.42], [0.0, 4.599, -5.42], [-10.84, 3.066, -5.42], [-6.504, 3.066, -5.42], [-2.168, 3.066, -5.42], [-15.176, 3.066, -5.42], [-10.84, 1.533, -3.252], [-6.504, 1.533, -3.252], [-2.168, 1.533, -3.252], [-15.176, 1.533, -3.252], [-8.672, 0.0, -3.252], [-4.336, 0.0, -3.252], [0.0, 0.0, -3.252], [-13.008, 0.0, -3.252], [-8.672, 4.599, -1.084], [-4.336, 4.599, -1.084], [0.0, 4.599, -1.084], [-13.008, 4.599, -1.084], [-6.504, 3.066, -1.084], [-2.168, 3.066, -1.084], [-15.176, 3.066, -1.084], [-10.84, 3.066, -1.084], [-6.504, 1.533, 1.084], [-2.168, 1.533, 1.084], [-15.176, 1.533, 1.084], [-10.84, 1.533, 1.084], [-4.336, 0.0, 1.084], [0.0, 0.0, 1.084], [-13.008, 0.0, 1.084], [-8.672, 0.0, 1.084], [-4.336, 4.599, 3.252], [0.0, 4.599, 3.252], [-13.008, 4.599, 3.252], [-8.672, 4.599, 3.252], [-2.168, 3.066, 3.252], [-15.176, 3.066, 3.252], [-10.84, 3.066, 3.252], [-6.504, 3.066, 3.252], [-2.168, 1.533, 5.42], [-15.176, 1.533, 5.42], [-10.84, 1.533, 5.42], [-6.504, 1.533, 5.42], [0.0, 0.0, 5.42], [-13.008, 0.0, 5.42], [-8.672, 0.0, 5.42], [-4.336, 0.0, 5.42], [-17.334, 4.556, 7.579], [-4.386, 4.584, 7.572], [-10.805, 3.114, 7.587], [-8.657, 4.654, 7.562], [-12.981, 4.601, 7.578], [-6.561, 3.037, 7.583], [-2.194, 3.066, 7.599], [-15.12, 3.01, 7.63], [-0.168, 0.091, 9.639], [-4.412, 0.094, 9.642], [-15.143, 1.308, 9.742], [-2.293, 1.678, 9.855], [-6.6, 1.639, 9.852], [-8.277, 5.696, 10.007], [-13.191, 5.567, 10.037], [-10.711, 2.832, 10.304], [-11.153, 0.378, 11.703], [-0.097, 4.497, 11.748], [-12.612, 3.904, 11.802], [-9.291, 4.547, 11.896], [-4.263, 5.022, 12.022], [-2.25, 3.032, 12.16], [-14.355, 2.267, 12.068], [-7.518, 2.884, 12.149], [-0.828, 1.051, 12.976], [-13.726, 5.317, 13.725], [-10.678, 3.408, 13.698], [-8.001, 5.648, 13.753], [-1.984, 4.83, 13.872], [-3.358, 0.796, 13.823], [-12.361, 1.562, 13.83], [-4.645, 3.051, 13.84], [-15.673, 1.121, 13.852], [-16.54, 3.381, 14.086], [-6.627, 1.575, 14.003], [-11.222, 0.236, 15.606], [-14.12, 2.192, 15.675], [-8.385, 2.248, 15.564], [-5.514, 0.142, 15.65], [-9.454, 4.598, 15.587], [-2.535, 2.126, 15.741], [-12.319, 3.924, 15.721], [-3.73, 4.569, 15.747], [-17.047, 0.206, 15.79], [-15.24, 4.598, 15.847], [-0.818, 3.947, 15.896], [-6.58, 3.959, 15.78], [-15.16, 0.853, 17.561], [-3.766, 0.83, 17.545], [-9.462, 0.889, 17.418], [-0.816, 1.53, 17.598], [-6.63, 1.512, 17.585], [-12.295, 1.517, 17.609], [-13.347, 5.268, 17.58], [-1.946, 5.293, 17.643], [-7.706, 5.268, 17.512], [-16.299, 3.217, 17.661], [-4.827, 3.214, 17.542], [-10.562, 3.294, 17.51], [-12.33, 3.94, 19.474], [-0.798, 3.906, 19.452], [-6.644, 3.927, 19.426], [-17.015, 0.162, 19.397], [-5.553, 0.157, 19.391], [-11.218, 0.22, 19.459], [-14.087, 2.191, 19.442], [-2.645, 2.199, 19.395], [-8.426, 2.185, 19.366], [-15.202, 4.596, 19.478], [-3.743, 4.575, 19.375], [-9.473, 4.606, 19.354], [-15.206, 0.852, 21.27], [-3.765, 0.835, 21.212], [-9.459, 0.935, 21.266], [-0.807, 1.525, 21.201], [-6.627, 1.518, 21.208], [-12.304, 1.526, 21.335], [-13.381, 5.297, 21.339], [-1.902, 5.282, 21.253], [-7.71, 5.275, 21.295], [-16.335, 3.199, 21.223], [-4.839, 3.23, 21.214], [-10.526, 3.301, 21.302]]}}, {"contact_face": "(110)", "contact_strains_percent": [0.1, -5.3], "area_angstrom2": 79.8, "formula": "Ga40Ge30Pt36Sb39", "electron_barrier_eV": 0.49, "hole_barrier_eV": 0.05, "interface_energy_J_per_m2": 0.4, "rough_electron_barriers_at_the_semiconductors_upper_and_lower_faces_from_the_field_in_its_middle_eV": [0.54, 0.43], "k_mesh": [4, 2, 1], "largest_force_eV_per_angstrom": 0.106, "relaxation_settled": true, "thickest_mixed_layer_angstrom": 0.6, "contact_atoms": 66, "contact_atoms_over_3.6_angstrom_from_the_semiconductors": 41, "structure_from_the_learned_potential": {"lattice_angstrom": [[0.0, 6.132, 0.0], [-13.008, 0.0, 0.0], [-4.968, -2.853, 41.748]], "species": ["Pt", "Pt", "Pt", "Pt", "Ge", "Ge", "Ge", "Ge", "Pt", "Pt", "Pt", "Pt", "Ge", "Ge", "Ge", "Ga", "Pt", "Pt", "Pt", "Pt", "Ga", "Sb", "Sb", "Sb", "Ga", "Sb", "Ga", "Ga", "Sb", "Sb", "Ga", "Ga", "Ga", "Sb", "Sb", "Sb", "Ga", "Sb", "Sb", "Sb", "Ga", "Ga", "Ga", "Sb", "Sb", "Sb", "Ga", "Ga", "Ga", "Sb", "Sb", "Sb", "Ga", "Ga", "Ga", "Sb", "Sb", "Sb", "Ga", "Ga", "Ga", "Sb", "Sb", "Sb", "Ga", "Ga", "Ga", "Sb", "Sb", "Sb", "Ga", "Ga", "Ga", "Ga", "Sb", "Sb", "Ga", "Ga", "Sb", "Sb", "Ga", "Ga", "Sb", "Sb", "Ga", "Ga", "Sb", "Sb", "Ga", "Ga", "Sb", "Sb", "Ga", "Sb", "Ga", "Sb", "Ga", "Pt", "Pt", "Pt", "Pt", "Ga", "Ge", "Ge", "Ge", "Pt", "Pt", "Pt", "Pt", "Ge", "Ge", "Ge", "Ge", "Pt", "Pt", "Pt", "Pt", "Ge", "Ge", "Ge", "Ge", "Pt", "Pt", "Pt", "Pt", "Ge", "Ge", "Ge", "Ge", "Pt", "Pt", "Pt", "Pt", "Ge", "Ge", "Ge", "Ge", "Pt", "Pt", "Pt", "Pt", "Ge", "Ge", "Ge", "Ge"], "cartesian_positions_angstrom": [[-8.718, 0.097, -16.484], [-2.179, 0.086, -16.324], [-12.037, 3.095, -16.305], [-5.449, 3.152, -16.342], [-6.299, 0.724, -15.816], [-12.91, 0.76, -15.526], [-3.631, 1.823, -15.236], [-10.188, 1.754, -15.27], [-11.025, 5.548, -14.868], [-7.795, 2.469, -14.925], [-4.437, 5.619, -14.763], [-1.26, 2.535, -14.447], [-8.614, 4.897, -14.342], [-1.979, 4.982, -14.029], [-6.062, 3.888, -13.849], [-12.403, 3.899, -13.495], [-10.094, 3.258, -13.365], [-6.81, 0.056, -13.285], [-3.684, 3.375, -13.196], [-0.153, 0.095, -12.89], [-4.215, 5.794, -12.093], [-2.206, 1.54, -11.906], [-5.76, 2.024, -11.905], [-10.977, 1.346, -11.854], [-8.788, 5.972, -11.844], [-0.013, 4.783, -10.126], [-11.021, 3.023, -9.774], [-2.057, 3.142, -9.724], [-8.739, 4.456, -9.711], [-4.276, 4.657, -9.668], [-6.448, 3.163, -9.6], [-13.0, 6.042, -7.703], [-8.72, 6.11, -7.614], [-2.097, 1.554, -7.584], [-10.886, 1.524, -7.575], [-6.515, 1.494, -7.568], [-4.284, 0.073, -7.541], [0.0, 4.599, -5.42], [-8.672, 4.599, -5.42], [-4.336, 4.599, -5.42], [-10.84, 3.066, -5.42], [-6.504, 3.066, -5.42], [-2.168, 3.066, -5.42], [-10.84, 1.533, -3.252], [-6.504, 1.533, -3.252], [-2.168, 1.533, -3.252], [-8.672, 0.0, -3.252], [-4.336, 0.0, -3.252], [0.0, 0.0, -3.252], [-8.672, 4.599, -1.084], [-4.336, 4.599, -1.084], [0.0, 4.599, -1.084], [-6.504, 3.066, -1.084], [-2.168, 3.066, -1.084], [-10.84, 3.066, -1.084], [-6.504, 1.533, 1.084], [-2.168, 1.533, 1.084], [-10.84, 1.533, 1.084], [-4.336, 0.0, 1.084], [0.0, 0.0, 1.084], [-8.672, 0.0, 1.084], [-4.336, 4.599, 3.252], [0.0, 4.599, 3.252], [-8.672, 4.599, 3.252], [-2.168, 3.066, 3.252], [-10.84, 3.066, 3.252], [-6.504, 3.066, 3.252], [-2.168, 1.533, 5.42], [-10.84, 1.533, 5.42], [-6.504, 1.533, 5.42], [0.0, 0.0, 5.42], [-8.672, 0.0, 5.42], [-4.336, 0.0, 5.42], [-6.507, 3.12, 7.526], [-8.717, 4.592, 7.582], [-4.3, 4.602, 7.595], [-10.888, 3.05, 7.605], [-2.138, 3.043, 7.624], [-0.013, 4.635, 7.643], [-6.517, 1.449, 9.556], [-4.276, 0.054, 9.744], [-8.741, 6.152, 9.742], [-10.909, 1.543, 9.795], [-2.126, 1.586, 9.862], [-0.031, 6.051, 9.936], [-6.505, 3.096, 11.533], [-8.698, 4.536, 11.845], [-4.363, 4.584, 11.855], [-11.018, 3.143, 11.933], [-2.083, 3.174, 12.065], [-0.016, 4.848, 12.335], [-6.278, 1.751, 13.784], [-8.028, 5.591, 14.2], [-11.467, 1.65, 14.189], [-5.085, 5.493, 14.25], [-1.745, 1.734, 14.413], [-8.721, 2.304, 14.855], [-6.557, 3.721, 15.554], [-12.978, 3.331, 15.706], [-9.794, 0.233, 15.824], [-3.326, 0.203, 15.874], [-10.645, 4.024, 16.065], [-4.236, 4.024, 16.375], [-1.388, 5.094, 16.62], [-8.04, 5.143, 16.967], [-2.35, 2.67, 17.139], [-8.797, 2.745, 17.394], [-12.08, 5.714, 17.382], [-5.614, 5.807, 17.479], [-6.405, 2.05, 17.674], [-12.903, 1.955, 17.764], [-10.237, 0.934, 18.316], [-3.755, 0.966, 18.387], [-4.621, 3.334, 18.942], [-1.385, 0.27, 18.878], [-11.126, 3.3, 18.911], [-7.82, 0.385, 19.086], [-2.208, 3.989, 19.369], [-8.729, 4.018, 19.57], [-6.01, 5.091, 20.02], [-12.528, 5.093, 19.907], [-0.42, 2.675, 20.478], [-6.857, 2.72, 20.609], [-3.599, 5.698, 20.582], [-10.147, 5.774, 20.564], [-4.482, 2.007, 21.154], [-11.013, 2.033, 21.101], [-1.801, 0.94, 21.574], [-8.292, 0.949, 21.634], [-2.66, 3.344, 22.187], [-9.152, 3.357, 22.136], [-5.896, 0.267, 22.202], [-12.418, 0.274, 22.151], [-0.26, 4.013, 22.676], [-6.765, 4.012, 22.817], [-4.103, 5.048, 23.277], [-10.539, 5.124, 23.195], [-11.398, 2.708, 23.706], [-4.94, 2.644, 23.803], [-1.699, 5.744, 23.776], [-8.142, 5.79, 23.868], [-2.569, 2.001, 24.391], [-9.02, 2.075, 24.386], [-12.831, 0.958, 24.712], [-6.343, 0.941, 25.013]]}, "structure_relaxed_in_r2scan": {"lattice_angstrom": [[0.0, 6.132, 0.0], [-13.008, 0.0, 0.0], [-5.056, -2.82, 41.667]], "species": ["Pt", "Pt", "Pt", "Pt", "Ge", "Ge", "Ge", "Ge", "Pt", "Pt", "Pt", "Pt", "Ge", "Ge", "Ge", "Ga", "Pt", "Pt", "Pt", "Pt", "Ga", "Sb", "Sb", "Sb", "Ga", "Sb", "Ga", "Ga", "Sb", "Sb", "Ga", "Ga", "Ga", "Sb", "Sb", "Sb", "Ga", "Sb", "Sb", "Sb", "Ga", "Ga", "Ga", "Sb", "Sb", "Sb", "Ga", "Ga", "Ga", "Sb", "Sb", "Sb", "Ga", "Ga", "Ga", "Sb", "Sb", "Sb", "Ga", "Ga", "Ga", "Sb", "Sb", "Sb", "Ga", "Ga", "Ga", "Sb", "Sb", "Sb", "Ga", "Ga", "Ga", "Ga", "Sb", "Sb", "Ga", "Ga", "Sb", "Sb", "Ga", "Ga", "Sb", "Sb", "Ga", "Ga", "Sb", "Sb", "Ga", "Ga", "Sb", "Sb", "Ga", "Sb", "Ga", "Sb", "Ga", "Pt", "Pt", "Pt", "Pt", "Ga", "Ge", "Ge", "Ge", "Pt", "Pt", "Pt", "Pt", "Ge", "Ge", "Ge", "Ge", "Pt", "Pt", "Pt", "Pt", "Ge", "Ge", "Ge", "Ge", "Pt", "Pt", "Pt", "Pt", "Ge", "Ge", "Ge", "Ge", "Pt", "Pt", "Pt", "Pt", "Ge", "Ge", "Ge", "Ge", "Pt", "Pt", "Pt", "Pt", "Ge", "Ge", "Ge", "Ge"], "cartesian_positions_angstrom": [[-8.703, 0.069, -16.401], [-2.169, 0.046, -16.282], [-12.028, 3.068, -16.253], [-5.418, 3.155, -16.376], [-6.274, 0.715, -15.847], [-12.906, 0.748, -15.496], [-3.612, 1.815, -15.27], [-10.185, 1.71, -15.247], [-11.04, 5.517, -14.838], [-7.765, 2.447, -14.947], [-4.423, 5.63, -14.758], [-1.232, 2.519, -14.375], [-8.608, 4.868, -14.301], [-1.975, 4.966, -14.0], [-6.055, 3.894, -13.917], [-12.376, 3.886, -13.455], [-10.08, 3.216, -13.375], [-6.784, 0.031, -13.253], [-3.706, 3.343, -13.247], [-0.151, 0.076, -12.825], [-4.231, 5.79, -12.114], [-2.225, 1.544, -11.896], [-5.808, 2.056, -11.932], [-10.991, 1.352, -11.83], [-8.809, 5.991, -11.854], [-0.035, 4.785, -10.119], [-11.034, 3.022, -9.763], [-2.085, 3.146, -9.723], [-8.76, 4.471, -9.713], [-4.29, 4.657, -9.673], [-6.467, 3.17, -9.595], [-13.013, 6.058, -7.694], [-8.727, 6.116, -7.607], [-2.105, 1.563, -7.59], [-10.894, 1.531, -7.57], [-6.52, 1.493, -7.567], [-4.29, 0.075, -7.542], [0.0, 4.599, -5.42], [-8.672, 4.599, -5.42], [-4.336, 4.599, -5.42], [-10.84, 3.066, -5.42], [-6.504, 3.066, -5.42], [-2.168, 3.066, -5.42], [-10.84, 1.533, -3.252], [-6.504, 1.533, -3.252], [-2.168, 1.533, -3.252], [-8.672, 0.0, -3.252], [-4.336, 0.0, -3.252], [0.0, 0.0, -3.252], [-8.672, 4.599, -1.084], [-4.336, 4.599, -1.084], [0.0, 4.599, -1.084], [-6.504, 3.066, -1.084], [-2.168, 3.066, -1.084], [-10.84, 3.066, -1.084], [-6.504, 1.533, 1.084], [-2.168, 1.533, 1.084], [-10.84, 1.533, 1.084], [-4.336, 0.0, 1.084], [0.0, 0.0, 1.084], [-8.672, 0.0, 1.084], [-4.336, 4.599, 3.252], [0.0, 4.599, 3.252], [-8.672, 4.599, 3.252], [-2.168, 3.066, 3.252], [-10.84, 3.066, 3.252], [-6.504, 3.066, 3.252], [-2.168, 1.533, 5.42], [-10.84, 1.533, 5.42], [-6.504, 1.533, 5.42], [0.0, 0.0, 5.42], [-8.672, 0.0, 5.42], [-4.336, 0.0, 5.42], [-6.503, 3.122, 7.529], [-8.714, 4.596, 7.585], [-4.296, 4.603, 7.599], [-10.883, 3.059, 7.603], [-2.135, 3.052, 7.622], [-0.008, 4.639, 7.642], [-6.513, 1.451, 9.564], [-4.271, 0.064, 9.742], [-8.744, 6.17, 9.731], [-10.903, 1.57, 9.81], [-2.117, 1.594, 9.868], [-0.016, 6.067, 9.928], [-6.498, 3.086, 11.546], [-8.669, 4.568, 11.842], [-4.363, 4.58, 11.851], [-10.966, 3.164, 11.97], [-2.074, 3.196, 12.057], [0.007, 4.861, 12.314], [-6.267, 1.713, 13.799], [-8.017, 5.561, 14.229], [-11.431, 1.662, 14.209], [-5.078, 5.454, 14.265], [-1.821, 1.811, 14.458], [-8.705, 2.267, 14.88], [-6.548, 3.685, 15.577], [-12.972, 3.268, 15.745], [-9.786, 0.202, 15.847], [-3.313, 0.204, 15.855], [-10.658, 4.012, 16.16], [-4.196, 3.999, 16.348], [-1.362, 5.1, 16.618], [-8.018, 5.118, 16.973], [-2.339, 2.661, 17.19], [-8.789, 2.733, 17.405], [-12.083, 5.717, 17.398], [-5.581, 5.77, 17.454], [-6.371, 2.025, 17.675], [-12.892, 1.946, 17.805], [-10.224, 0.934, 18.324], [-3.72, 0.94, 18.357], [-4.605, 3.336, 18.933], [-1.341, 0.281, 18.938], [-11.111, 3.314, 18.907], [-7.794, 0.397, 19.054], [-2.171, 4.003, 19.367], [-8.688, 4.024, 19.561], [-5.995, 5.079, 19.982], [-12.505, 5.079, 19.92], [-0.41, 2.661, 20.49], [-6.868, 2.696, 20.596], [-3.576, 5.671, 20.566], [-10.111, 5.761, 20.527], [-4.465, 2.001, 21.112], [-10.97, 2.032, 21.054], [-1.82, 0.95, 21.575], [-8.299, 0.958, 21.63], [-2.696, 3.341, 22.212], [-9.176, 3.388, 22.127], [-5.897, 0.28, 22.134], [-12.402, 0.318, 22.086], [-0.277, 4.03, 22.623], [-6.76, 4.021, 22.759], [-4.149, 5.045, 23.264], [-10.584, 5.12, 23.133], [-11.463, 2.696, 23.656], [-5.019, 2.622, 23.808], [-1.723, 5.698, 23.721], [-8.153, 5.753, 23.838], [-2.623, 1.977, 24.357], [-9.06, 2.077, 24.299], [-12.917, 0.979, 24.642], [-6.416, 0.943, 24.986]]}}], "notes_on_the_results": {"notes": ["at electron barriers under 0.20 eV the Fermi level is inside r²SCAN's own conduction band, whose electrons may hold the barrier up", "at hole barriers under −0.07 eV the Fermi level is inside r²SCAN's own valence band, whose holes may hold the barrier up", "in 3 of its 4 cells the two crystals have mixed, so the interface isn't abrupt: the barrier there is that of the mixed layer found, and not of the contact's own crystal and face, and the interface energy includes the heat of that reaction, as far as this thin cell and short search let it go", "the search could add or remove atoms at the chemical potentials given, as if from a reservoir, and the interface energy includes what that gained; had the two crystals been their only source, with pure elements left over, the same cells would give 0.86 J/m², or less if those elements reacted in turn", "the calculated gap is 0.2 to 0.4 eV narrower than the measured one"]}, "run_times": ["structure search with the learned potential PET-MAD, 6 runs (141 to 196 atoms): 775 to 1,238 s each on 16 vCPUs (AMD EPYC, Intel Xeon).", "r²SCAN relaxation in our DFT code, 3 runs (177 to 187 atoms): 141 to 313 s each on 60 vCPUs (AMD EPYC).", "r²SCAN single point in our DFT code (187 atoms): 880 s on 60 vCPUs (Intel Xeon).", "r²SCAN single point in our DFT code, 2 runs (177 to 186 atoms): 168 to 279 s each on 60 vCPUs (Intel Xeon).", "r²SCAN relaxation in our DFT code (145 atoms): 283 s on 16 vCPUs (Intel Xeon).", "r²SCAN single point in our DFT code (145 atoms): 193 s on 16 vCPUs (AMD EPYC)."]}